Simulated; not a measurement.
{"material": "amorphous Sb₂₇As₁₈Se₅₅", "family": "infrared chalcogenide glasses", "design": {"base": "Se", "second": "Sb", "second_percent": 27, "third": "As", "third_percent": 18, "fourth": null, "fourth_percent": 0}, "nominal_atomic_percent": {"As": 18.0, "Sb": 27.0, "Se": 55.0}, "method": "One cell of this glass, which learned potentials quenched from the melt and DFT then relaxed. One cell's values scatter about the glass's. The melts were cooled under a load, which was chosen to bring six trial glasses near their measured densities. So fast a quench leaves more disorder than a real glass has, and the composition may really crystallise or unmix. VASP then calculated the cells in r²SCAN+rVV10 at one k-point, without spin. A cell counts as relaxed if no force is over 0.15 eV/Å. A learned potential proposes how the ions follow a strain or a field, and directions in which it slides are pinned. That can leave one cell's modulus a fifth too high. The moduli are Voigt's averages, an upper bound. Neighbours are counted within 0.4 Å of the sum of their covalent radii but not across four-membered rings, and their means are over the atoms. The mean bond length averages each kind of bond's median. The formation energy is from the elements' crystals and molecules, whose runs had their own cutoff and k-meshes, with no correction. The electrons' responses are plain r²SCAN's. The spectrum is of independent electrons on a finer mesh, with the empty bands raised by HSE06's shift. Tauc's line is fitted where α is 100,000 to 400,000 per cm. The index is at 1550 nm, from that spectrum alone. The index leaves out the defects' absorption, below the Tauc gap or under 0.25 eV in r²SCAN. A nearly gapless cell's index can be a fifth from the others'.", "check_against_measurements": {"summary": "Against measurements on chalcogenide films and glasses, this method's mean error, and its root-mean-square error in a change, were: density 3% low and 4% (32 cases, and 1 with no value); Young's modulus 14% low and 20% (32 cases); index 7% high and 11% (18 cases); dielectric constant κ 4% high and 24% (8 cases, and 2 with no value); Tauc gap 22% low and 29% (27 cases). Over amorphous materials of all sorts, they were 1% high and 2% for 50 bond lengths, and 1% high and 13% for 53 coordination numbers. Between like materials the Tauc gap did no better than predicting no change. There were too few cases to judge dielectric constant κ. No formation energy or thermal conductivity was compared.", "properties": {"density": {"bar": "met", "least_change_taken_as_resolved": "10%"}, "Young's modulus": {"bar": "missed, with an error in a change of 20%, against a bar of 13% and 44% for predicting no change", "least_change_taken_as_resolved": "22%"}, "refractive index": {"bar": "missed, with an error in a change of 11%, against a bar of 3.5% and 22% for predicting no change", "least_change_taken_as_resolved": "13%"}, "mean bond length": {"bar": "missed, with an error in a change of 2.7% among films, against a bar of 2% and 22% for predicting no change", "least_change_taken_as_resolved": "4%"}, "mean coordination number": {"bar": "missed, with an error in a change of 13% (15% among films), against a bar of 10% and 69% for predicting no change", "least_change_taken_as_resolved": "17%"}}, "failed": {"Tauc gap, between like materials": "an error in a change of 29%, against a bar of 9% and 24% for predicting no change"}}, "atoms_in_the_cell": {"As": 18, "Sb": 26, "Se": 54}, "density_g_per_cm3": 4.963, "youngs_modulus_gpa": 18.511, "mean_coordination": 2.551, "mean_bond_length_angstrom": 2.571, "formation_energy_ev_per_atom": -0.118, "static_dielectric_constant": 20.742, "refractive_index": 3.253, "tauc_gap_ev": 1.298, "bulk_modulus_gpa": 14.989, "shear_modulus_gpa": 7.152, "electronic_dielectric_constant": 9.751, "hse06_gap_between_levels_at_gamma_ev": 1.179, "failures": [], "structure_from_the_learned_potential": {"cubic_cell_side_angstrom": 14.324, "positions_angstrom": {"As": [[7.852, 4.1, 14.067], [10.318, 8.839, 5.596], [0.723, 7.207, 7.23], [12.507, 1.002, 10.583], [5.871, 3.71, 9.452], [12.573, 8.716, 4.553], [3.076, 8.906, 9.58], [13.676, 13.917, 7.337], [13.284, 1.191, 12.998], [11.391, 11.997, 9.26], [9.284, 7.423, 3.886], [7.252, 6.417, 4.828], [10.865, 5.519, 4.07], [6.362, 2.191, 13.488], [2.893, 7.092, 3.028], [8.267, 3.625, 2.127], [1.98, 13.732, 1.202], [1.533, 4.733, 0.872]], "Sb": [[0.341, 10.329, 11.907], [0.627, 3.426, 5.78], [8.979, 4.879, 7.734], [11.197, 11.992, 4.502], [12.721, 4.941, 9.651], [4.641, 0.472, 10.354], [5.29, 11.398, 9.212], [9.366, 8.772, 9.472], [5.793, 7.271, 9.819], [9.793, 2.759, 12.725], [4.452, 0.484, 6.398], [11.712, 8.094, 13.324], [1.248, 3.762, 11.603], [7.091, 11.293, 5.59], [3.083, 2.067, 3.429], [10.829, 12.823, 13.5], [2.346, 10.219, 1.039], [4.669, 5.62, 13.785], [7.648, 10.695, 1.681], [3.949, 8.1, 6.017], [5.611, 10.947, 12.898], [8.018, 7.448, 13.235], [11.874, 1.45, 4.31], [1.596, 6.641, 9.729], [7.527, 14.224, 3.336], [13.48, 9.18, 8.257]], "Se": [[10.603, 13.766, 10.975], [10.156, 6.516, 11.952], [2.184, 9.027, 4.35], [7.452, 5.375, 10.531], [1.544, 10.368, 8.434], [2.867, 12.278, 13.769], [4.557, 5.477, 8.326], [7.236, 8.376, 7.932], [2.196, 6.441, 13.587], [9.611, 12.856, 2.476], [13.732, 3.058, 3.473], [13.137, 13.605, 3.8], [10.943, 7.563, 7.553], [3.157, 12.729, 9.904], [11.887, 10.167, 2.767], [9.271, 11.192, 8.509], [13.146, 4.438, 12.269], [10.514, 4.477, 1.927], [7.493, 9.459, 11.597], [5.991, 8.442, 4.318], [11.656, 10.231, 11.856], [10.626, 3.452, 9.194], [5.257, 2.413, 4.805], [2.998, 9.302, 11.937], [11.288, 13.635, 7.484], [4.703, 11.303, 6.635], [0.697, 6.2, 2.588], [5.627, 9.262, 0.532], [7.863, 13.858, 5.86], [14.262, 9.845, 0.106], [7.358, 12.488, 14.182], [4.1, 0.45, 1.696], [0.285, 3.161, 9.216], [12.956, 1.932, 6.809], [9.668, 3.872, 5.345], [9.613, 8.668, 0.55], [4.487, 3.402, 12.446], [1.876, 11.978, 2.866], [7.334, 2.862, 7.718], [7.669, 1.777, 11.503], [6.681, 13.612, 9.272], [13.385, 13.194, 13.625], [5.873, 12.097, 3.352], [6.907, 5.588, 2.54], [3.655, 1.969, 8.422], [3.84, 4.5, 1.689], [10.099, 0.923, 0.193], [14.179, 13.842, 9.696], [3.478, 5.755, 4.957], [13.956, 7.939, 10.966], [13.466, 5.498, 6.544], [13.493, 10.505, 5.873], [1.322, 1.349, 12.63], [2.112, 0.35, 5.227]]}}, "structure_relaxed_by_dft": {"cubic_cell_side_angstrom": 14.321, "positions_angstrom": {"As": [[7.877, 4.193, 14.012], [10.242, 8.76, 5.602], [0.719, 7.291, 7.268], [12.523, 1.09, 10.549], [5.82, 3.657, 9.501], [12.492, 8.64, 4.526], [2.86, 9.098, 9.618], [13.717, 13.889, 7.337], [13.327, 1.338, 12.93], [11.603, 11.705, 9.236], [9.295, 7.413, 3.806], [7.118, 6.662, 4.683], [10.775, 5.441, 4.169], [6.322, 2.307, 13.588], [2.896, 7.018, 2.914], [8.158, 3.806, 2.103], [2.119, 13.771, 1.323], [1.615, 4.512, 0.817]], "Sb": [[0.142, 10.427, 11.942], [0.694, 3.31, 5.725], [8.853, 4.829, 7.662], [11.131, 11.911, 4.564], [12.703, 4.949, 9.463], [4.826, 0.227, 10.67], [5.295, 11.257, 9.145], [9.237, 8.512, 9.279], [5.695, 7.252, 9.701], [9.769, 2.627, 12.711], [4.926, 0.554, 6.629], [11.737, 8.11, 13.431], [1.36, 3.803, 11.39], [6.948, 10.959, 5.51], [3.249, 2.004, 3.657], [10.78, 13.113, 13.592], [2.371, 10.278, 0.927], [4.667, 5.689, 13.775], [7.622, 10.639, 1.725], [3.17, 7.914, 6.215], [5.787, 10.925, 12.8], [8.064, 7.463, 13.12], [11.877, 1.379, 4.31], [1.509, 6.781, 9.79], [7.563, 14.161, 3.437], [13.135, 9.51, 8.272]], "Se": [[10.532, 14.236, 11.17], [10.269, 6.524, 11.989], [1.869, 8.867, 4.169], [7.485, 5.594, 10.468], [1.239, 10.58, 8.577], [2.892, 12.417, 13.787], [4.515, 5.395, 8.285], [7.099, 8.339, 7.748], [2.14, 6.326, 13.569], [9.614, 12.828, 2.479], [13.751, 2.933, 3.416], [13.1, 13.497, 3.849], [10.847, 7.283, 7.416], [3.228, 12.701, 9.834], [11.847, 10.118, 2.76], [9.471, 10.921, 8.351], [13.259, 4.524, 12.033], [10.483, 4.484, 1.976], [7.761, 9.595, 11.559], [5.914, 8.666, 4.11], [11.645, 10.307, 11.967], [10.548, 3.495, 9.194], [5.437, 2.509, 4.959], [2.884, 9.341, 11.991], [11.393, 13.403, 7.444], [4.648, 11.464, 6.618], [0.754, 5.927, 2.539], [5.659, 9.251, 0.45], [7.959, 13.703, 5.892], [14.187, 10.087, 0.17], [7.382, 12.47, 14.196], [4.253, 0.506, 1.787], [0.334, 3.227, 9.015], [12.945, 1.917, 6.775], [9.489, 3.753, 5.315], [9.599, 8.653, 0.547], [4.462, 3.448, 12.489], [2.081, 11.919, 2.9], [7.34, 2.659, 7.893], [7.541, 1.773, 11.578], [6.836, 13.348, 9.568], [13.378, 13.374, 13.65], [5.865, 12.056, 3.338], [6.9, 5.872, 2.34], [3.893, 1.922, 8.847], [3.934, 4.494, 1.686], [9.957, 1.058, 0.423], [14.156, 13.821, 9.706], [3.579, 5.745, 4.864], [13.782, 8.042, 10.895], [13.762, 5.562, 6.213], [13.423, 10.487, 5.792], [1.376, 1.469, 12.613], [2.586, 0.18, 5.43]]}}, "run_times": ["melt and quench on a learned NEP in LAMMPS, and an anneal on PET-MAD-S 1.6, 6 runs (98 to 102 atoms): 990 to 1,109 s each on 4 vCPUs (AMD EPYC).", "r²SCAN+rVV10 relaxation in VASP, 6 runs (98 to 102 atoms): 647 to 1,372 s each on 16 vCPUs (AMD EPYC, Intel Xeon).", "r²SCAN response to a field in VASP, with no result: 76 s on 16 vCPUs (AMD EPYC).", "r²SCAN+rVV10 elastic constants in VASP, 6 runs (98 to 102 atoms): 628 to 1,619 s each on 16 vCPUs (AMD EPYC, Intel Xeon).", "HSE06 levels in VASP, 4 runs (98 to 102 atoms): 156 to 235 s each on 16 vCPUs (AMD EPYC).", "r²SCAN optical spectrum in VASP, 4 runs (98 to 102 atoms): 544 to 729 s each on 16 vCPUs (AMD EPYC).", "r²SCAN response to a field in VASP, 3 runs (98 to 102 atoms): 1,453 to 2,838 s each on 16 vCPUs (AMD EPYC).", "r²SCAN+rVV10 force constants in VASP, 3 runs (98 to 102 atoms): 597 to 825 s each on 16 vCPUs (AMD EPYC)."]}